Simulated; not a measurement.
{"step": "Ru(C6H6)(chd)* → Ru(chd)* + C6H6*", "covered_by": "C2H5*, 7 in the cell, or 4.3 a nm²", "abbreviations": {"chd": "1,3-cyclohexadiene, C6H8", "C6H6": "benzene, C6H6"}, "face": "RuAl(100)", "about": "Part of a network of reactions for the thermal atomic layer deposition of RuAl on itself. The slab was cut from the crystal at rev-vdW-DF2's lattice (a = 2.993 Å), and is 8.8 Å thick, with its lowest 57% of atoms held and Al outermost. In rev-vdW-DF2 it had the lowest surface energy of 8 endings of 5 low-index faces that aren't polar, each in its smallest cell, at chemical potentials midway between those of the film's equilibria with its two neighbouring solids. In rev-vdW-DF2's tests of this slab with Cl, CO and an adatom, a finer k-mesh than the energies' moved an energy of adsorption by up to 0.02 eV (0.9%), a wider cell (where the site was the same) by 0.02 eV (0.9%), and more held layers by 0.02 eV (1.2%), where the percentages are of those energies' mean size.", "method": "Plane-wave PAW DFT in our DFT code. rev-vdW-DF2 made the structures and vibrations, from starts that learned potentials proposed, and r²SCAN+rVV10, optB88-vdW and RPBE are single points on those structures. optB88-vdW is close kin to rev-vdW-DF2, so their agreement shows little. RPBE has no dispersion, so it binds large fragments too weakly, to the slab and to each other. A star marks what is adsorbed. Energies are electronic, with no zero-point energy unless they say so. PET-MAD ran with D3 dispersion. The slab is Al72Ru54, with its lowest 72 atoms held, in a cell of 1.61 nm² by 30 Å, with a dipole correction. Its k-mesh is 2×2 shifted for structures and 3×3 for energies, which are extrapolated from a Gaussian smearing of 0.2 eV. Each energy had a search for lower electronic states. rev-vdW-DF2's also tested for a magnet, and the other methods have spin only where it found one. In a bond or a structure the slab's atoms are marked (s) and the layer's (l), and z is from the slab's highest atom under the layer alone. Atoms count as bonded within 1.22 times the sum of their covalent radii plus 0.1 Å, and hollows of different stacking aren't told apart. Wavenumbers are with the slab held still, so by the reduced mass the stretch of a bond to one of its atoms is too low, by up to about half where that atom is much the lighter. The layer is held still too, so the stretch of a heavy atom's bond to one of its light atoms can be several times too low. The layer's copies are spectators, and whatever the equation names is added to them. Every structure has that same count, which stay whole on the slab but are arranged anew, and its energy is taken against the layer alone, as its own search arranged it, which needn't be the lowest way. What is added can squeeze the spectators into the rest of a small cell, which can cost more than on a wide face at this coverage. Only a metal atom that is added, bare or in a complex, may bond to spectators, and not if one of its ligands is their like. Any other bond to one counts as another species, and so as another step. Whether such a layer would form, or last at a process's temperature, isn't tested here. Each reactant and product is at its lowest found, in a cell of its own with the whole layer. But Ru(C6H6)(chd)* was sought by landing the free molecule, so a lower form may lie behind a barrier. A path may pass through such a form, and the values still count from the given one.", "the_layer_alone_in_rev-vdW-DF2": {"copies_by_their_bonds": {"C to 1 Al": 7}}, "search": "The learned potential PET-MAD began 32 scans, tried tops in 32 further arrangements of the spectators, and refined the lowest. DFT tried 2 of its lowest paths, and a lower one may exist. Moves between sites, of the spectators too, are taken to be faster than the step.", "known_errors": ["Against 15 barriers of small molecules on Ru, Rh, Ir and NiAl, derived from measurements (three are those of functionals that match molecular beams, one of them RPBE), the mean absolute error was 0.41 eV (46% of the mean size) in rev-vdW-DF2, 0.50 (55%) in r²SCAN+rVV10, 0.35 (39%) in optB88-vdW and 0.16 (18%) in RPBE. On average rev-vdW-DF2 put the 7 from the gas 0.56 eV (77%) too low, the 5 splittings on the surface 0.29 eV (31%) too low and the 3 recombinations 0.28 eV (22%) too high. In rev-vdW-DF2, 29 differences between them of over 0.2 eV (0.87 on average) were 58% off, and 86% had the right sign. So rev-vdW-DF2 missed our pass mark (0.2 eV and 25%, with differences under 50% off and 85% right in sign). RPBE met it. Trends between faces are barely tested. No measured case had a halogen, a precursor or a large ligand, or was on Mo or a silicide.", "In all 26 whole reactions that were checked against tabulated enthalpies (of metal halides, carbonyls and RuO₄), all four methods put the way from the gaseous precursor to the film too far uphill, by a mean 1.6 to 1.9 eV a molecule (47% to 57% of the mean size). Their spread doesn't show this error, and how it's shared among the steps is unknown.", "That check is of clean faces. Among spectators only two values were checked, water's binding among O on Ru and CO's barrier to burning among O on Rh (with 0.44 of a layer, against the measured 0.5), and the mean absolute error was 0.18 eV (20% of the mean size) in rev-vdW-DF2, 0.33 (37%) in r²SCAN+rVV10, 0.18 (21%) in optB88-vdW and 0.27 (30%) in RPBE. These are too few for a pass.", "A lower arrangement may exist. A fragment that is no step's reactant has seldom had such a start.", "Of 161 random states and tops on covered faces, a search twice as long from another seed found one lower by over 0.1 eV for 29 (18%), by 1.12 eV at most, and only a higher one for 25. It found one for 1 of the 2 that had none.", "In 14 random cases with no spin in the narrower cells, VASP's r²SCAN+rVV10 gave the saddles' heights over their two ends within 0.008 eV of this program's on average (1.0% of their mean size), and 0.04 eV at worst."], "outcome": "The top is a saddle that was converged on DFT's forces, with a negative curvature along its mode. DFT relaxations from its two sides gave the structures before and after it. Those could stop at 0.05 eV/Å, so either may be a shelf and no true minimum.", "top_above_the_reactants_eV": {"covered": {"rev-vdW-DF2": 1.9, "r²SCAN+rVV10": 1.95, "optB88-vdW": 1.84, "RPBE": 2.84, "range": "1.00 eV, 47% of their mean size (0.11 eV without RPBE)"}}, "top_above_the_free_molecule_eV": {"covered": {"rev-vdW-DF2": 1.38, "r²SCAN+rVV10": 1.3, "optB88-vdW": 1.1, "RPBE": 4.03, "range": "2.93 eV, 150% of their mean size (0.28 eV without RPBE)", "signs": "agree"}}, "rates": {"about": "By transition-state theory, at kT/h over the highest in free energy of the top and the two sides, with no tunnelling, diffusion or count of equivalent paths. Where two fragments meet, a constant is per site, and is to be multiplied by both coverages. The adsorbate's atoms vibrate harmonically on a rigid slab, with imaginary modes and those under 50 cm⁻¹ raised to that, which understates the entropy of what is loosely bound. They leave out the layer's own vibrations and the entropy of its arrangements. The products apart have no energy here, so no rise to them is counted.", "°C": [200, 300, 400], "forward": {"rev-vdW-DF2_zero_point_change_to_the_top_eV": -0.08, "rev-vdW-DF2_prefactor_over_the_top_at_300_°C_per_s": "2.7e+11", "log10_rate_constant_per_s": {"rev-vdW-DF2": [-8.0, -4.6, -2.2], "r²SCAN+rVV10": [-8.4, -4.9, -2.5], "optB88-vdW": [-7.3, -4.0, -1.7], "RPBE": [-18.0, -12.8, -9.2], "range": [10.7, 8.8, 7.5], "range_without_RPBE": [1.1, 0.9, 0.8]}}, "from_the_gas": {"about": "Of an ideal gas that is trapped at every collision, and then either leaves or takes this step, on 15 sites a nm². It assumes a free way to where the path begins, which may be a ready hole in the layer, so the real chance may be orders of magnitude lower.", "collisions_per_site_and_s_at_10_Pa": [5000.0, 4600.0, 4200.0], "log10_chance_per_collision_if_the_way_in_is_free": {"rev-vdW-DF2": [-20.6, -18.0, -16.1], "r²SCAN+rVV10": [-19.7, -17.2, -15.4], "optB88-vdW": [-17.6, -15.5, -14.0], "RPBE": [-48.8, -41.2, -35.9], "range": [31.2, 25.7, 21.9], "range_without_RPBE": [3.0, 2.5, 2.1]}}}, "in_rev-vdW-DF2": {"apart": {"Ru(C6H6)(chd)*": "no bond to the slab"}, "along_the_path": {"before": {"eV_against_the_top_on_the_structures_mesh": -1.34, "parting_Ru1–C22_Å": 2.2, "bonded": "C to 1 Al (×4)"}, "top": {"eV_against_the_top_on_the_structures_mesh": 0.0, "parting_Ru1–C22_Å": 2.9, "bonded": "C to 1 Al (×4); Ru to a spectator's H"}, "after": {"eV_against_the_top_on_the_structures_mesh": -0.56, "parting_Ru1–C22_Å": 3.74, "bonded": "C to 1 Al (×4); Ru to a spectator's C; Ru to a spectator's H (×2)"}}, "at_the_top": {"bonds_to_the_slab_Å": {"C16–Al(s)": [2.13], "C22–Al(s)": [2.1], "C24–Al(s)": [2.55], "C26–Al(s)": [2.47]}, "own_bonds_Å": {"Ru1–C2": 2.07, "Ru1–C4": 2.08, "C2–C4": 1.44, "Ru1–C6": 2.12, "C4–C6": 1.44, "C6–C8": 1.52, "C8–C11": 1.54, "Ru1–C14": 2.11, "C2–C14": 1.44, "C11–C14": 1.52, "C16–C18": 1.47, "C18–C20": 1.37, "C20–C22": 1.48, "Ru1–H23": 2.0, "C22–C24": 1.47, "C16–C26": 1.48, "C24–C26": 1.38}, "bader_charge_e": -1.27, "bader_charges_e": {"Ru1": 0.45, "C2": -0.1, "C4": -0.1, "C6": -0.09, "C8": 0.06, "C11": 0.06, "C14": -0.09, "C16": -0.47, "C18": -0.14, "C20": -0.18, "C22": -0.47, "C24": -0.15, "C26": -0.22}, "work_function_eV": {"the_layer_alone": 4.21, "with_it": 3.99}, "moment_of_the_cell_μB": 0.22, "wavenumbers_cm-1": "20 55 64 71 79 102 124 138 145 161 227 243 255 286 406 413 416 449 461 504 538 568 584 599 610 684 735 747 777 799 805 830 840 857 872 873 880 896 910 919 981 983 986 991 1002 1041 1054 1084 1116 1138 1159 1160 1219 1233 1285 1291 1296 1305 1340 1373 1379 1395 1403 1431 1445 1480 1546 2607 2895 2910 2946 2974 2991 2993 3017 3045 3059 3064 3098 3103 3164", "to_the_nearest_spectators_Å": ["Ru1–H(l) 1.97", "H21–H(l) 1.90", "H17–H(l) 1.96"]}}, "notes": ["The clean face's top is no saddle.", "In RPBE the reactant lies above the free molecule at this structure, so barriers and rates from that state mean little there."], "doubts": ["Some of these results are doubtful; see the notes after them."], "notes_on_the_results": {"doubts": ["On a rigid slab the saddle has no imaginary mode, so its lowest one is left out of the rates."]}, "run_times": ["a search for a fragment's layers with the learned potential PET-MAD (252 atoms): 12,454 s on 16 vCPUs (Intel Xeon).", "anneals by molecular dynamics, and relaxations with a learned potential, and not DFT (175 atoms): 81 s on one shared H100.", "relaxations with a learned potential, and not DFT (175 atoms): 2 s on one shared H100.", "rev-vdW-DF2 relaxation of a slab in our DFT code, 4 runs (175 atoms): 168 to 831 s each on 16 vCPUs (AMD EPYC, Intel Xeon).", "rev-vdW-DF2 single point on a slab in our DFT code, with a search for lower electronic states, 3 runs (175 atoms): 78 to 1,079 s each on 16 vCPUs (AMD EPYC, Intel Xeon).", "a search for a fragment's poses with the learned potential PET-MAD (153 atoms): 1,210 s on 16 vCPUs (AMD EPYC).", "a search for a step's saddles with the learned potential PET-MAD, 2 runs (153 to 202 atoms): 7,087 to 8,758 s each on 16 vCPUs (AMD EPYC).", "a search for a fragment's poses among spectators with the learned potential PET-MAD (202 atoms): 2,051 s on 16 vCPUs (AMD EPYC).", "rev-vdW-DF2 search for a saddle and its ends in our DFT code, with the learned potential PET-MAD choosing the steps (202 atoms): 16,017 s on 16 vCPUs (Intel Xeon).", "r²SCAN+rVV10 single point on a slab in our DFT code, with a search for lower electronic states (175 atoms): 404 s on 16 vCPUs (Intel Xeon).", "optB88-vdW single point on a slab in our DFT code, with a search for lower electronic states (175 atoms): 159 s on 16 vCPUs (AMD EPYC).", "RPBE single point on a slab in our DFT code, with a search for lower electronic states (175 atoms): 93 s on 16 vCPUs (AMD EPYC).", "rev-vdW-DF2 single point on a slab in our DFT code, with a search for lower electronic states (202 atoms): 214 s on 32 vCPUs (AMD EPYC).", "r²SCAN+rVV10 single point on a slab in our DFT code, with a search for lower electronic states (202 atoms): 957 s on 32 vCPUs (Intel Xeon).", "optB88-vdW single point on a slab in our DFT code, with a search for lower electronic states (202 atoms): 245 s on 32 vCPUs (AMD EPYC).", "RPBE single point on a slab in our DFT code, with a search for lower electronic states (202 atoms): 170 s on 32 vCPUs (AMD EPYC).", "rev-vdW-DF2 force constants of an adsorbate by finite differences in our DFT code, 5 runs (202 atoms): 1,389 to 6,143 s each on 16 vCPUs (AMD EPYC, Intel Xeon)."]}